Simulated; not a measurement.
{"formula": "Ca3NiIn3Ge2", "space_group": "P-62m", "property": "electric field gradients and quadrupole couplings", "method": {"name": "r²SCAN", "program": "our DFT code", "known_error": "In our tests on 74 crystals, 83 quadrupole couplings of various elements lay typically 10% from the measured ones, and within 25% four times in five, though small ones can be far off."}, "notes": ["The gradients are for atoms at rest. Vzz is the tensor's principal value of largest size. A coupling is the size of eQVzz/h, for the isotope's tabulated quadrupole moment Q (Stone, IAEA, INDC(NDS)-0833, 2021).", "Spin–orbit coupling is left out, which can move the gradients at and beside In. In our tests it moved some heavy elements' by next to nothing, and Bi's in Bi₂Se₃ by over half.", "The gradient at Ni is less sure than the known error says. In our repeats of gradients over 0.3 × 10²¹ V/m² that passed our other checks, our DFT code's and VASP's sizes differed by over a quarter at 17 of 48 sites of Ni and 12 of 44 of Ir, against 4% of all others."], "caution": "Some of these results are doubtful; see the notes after them.", "structure": {"cell": {"a": 7.332, "c": 4.322}, "sites": [["Ca", "3f", 0.4133, 0, 0], ["Ni", "1a", 0, 0, 0], ["In", "3g", 0.7601, 0, 0.5], ["Ge", "2d", "1/3", "2/3", 0.5]], "relaxed_in": "r²SCAN", "starting_structure": "a calculated one from the Alexandria database"}, "values": {"sites": {"Ca": {"Vzz_1e21_V_per_m2": -0.92, "asymmetry": 0.01, "isotope": "43Ca", "quadrupole_coupling_size_MHz": 0.905, "highest_NQR_line_MHz": 0.194}, "Ni": {"Vzz_1e21_V_per_m2": 4.91, "asymmetry": 0.0, "isotope": "61Ni", "quadrupole_coupling_size_MHz": 19.2, "highest_NQR_line_MHz": 9.61}, "In": {"Vzz_1e21_V_per_m2": -9.28, "asymmetry": 0.28, "Vzz_axis": "along c", "isotope": "115In", "quadrupole_coupling_size_MHz": 173, "highest_NQR_line_MHz": 28.7}, "Ge": {"Vzz_1e21_V_per_m2": -15.0, "asymmetry": 0.0, "isotope": "73Ge", "quadrupole_coupling_size_MHz": 71.1, "highest_NQR_line_MHz": 11.8}}}, "ground_state": {"method": "r²SCAN", "program": "our DFT code", "energy_above_hull_meV_per_atom": 48, "magnetic_order": "none"}, "notes_on_the_results": {"notes": ["By Löwdin's projections, In's p orbital along the axis of Vzz holds 0.91 electrons, and the two across it 0.67 each on average. These counts move charge from anions to cations, so they compare only between sites with like neighbours, and to about 0.03 electron. In our tests such counts followed large changes of a gradient, but not always those of about 10%.", "At Ca, Ni and Ge, a coarser mesh of k-points may change the gradient by up to a quarter, or by 0.04 × 10²¹ V/m² where it is small."]}, "run_times": {"this_property": ["Our DFT code, r²SCAN single point with electric field gradients (9 atoms, 2,299 k-points): 22 s on 16 vCPUs (AMD EPYC).", "Our DFT code, r²SCAN single point with electric field gradients (9 atoms, 1,215 k-points): 42 s on 4 vCPUs (AMD EPYC).", "Our DFT code, r²SCAN single point (9 atoms, 588 k-points): 38 s on 4 vCPUs (AMD EPYC).", "Together these used 11 vCPU-minutes."]}}